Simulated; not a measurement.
{"formula": "FeTe2", "space_group": "Pa-3", "property": "surface energy and work function", "of": {"face": "(1 0 0)", "termination": "Te, with Fe at 0.82 Å beneath it as cut"}, "method": {"name": "r²SCAN on a slab", "program": "dft", "known_error": "In our r²SCAN tests on four faces of Fe and Ni, work functions were 0.25 to 1.0 eV too low, and Fe's mean surface energy matched measurement; other magnets' are untested."}, "notes": ["The slab was started in the crystal's magnetic order, and no other was tried at the face.", "The surface stress is rough: in our test on one face of a metal, it went from 0.8 to 1.9 N/m with the mesh and the thickness.", "The moments are sizes, for each element's outermost atoms, however deep those lie. Each is within a sphere whose radius is about 0.4 of its atom's shortest bond, so a change in that bond at the face changes the value by that alone.", "The cut breaks 9.0 Fe–Te (2.77 Å) bonds per nm², for the two new faces together.", "The slab is bare and stoichiometric. A learned potential (PET-OMat) chose its cut and starting positions, from which r²SCAN relaxed it. A reconstruction may have been missed, and no other thickness was tried.", "The values leave out spin–orbit coupling.", "The remaining notes are on the crystal's structure and ground state.", "r²SCAN can give a metal moments that are too large, or that the real one lacks, and can choose the wrong order."], "caution": "Some of these results are doubtful; see the notes after them.", "structure": {"cell": {"a": 6.667}, "sites": [["Fe", "4a", 0, 0, 0], ["Te", "8c", 0.3775, 0.3775, 0.3775]], "relaxed_in": "r²SCAN", "starting_structure": "a calculated one from the Materials Project", "slab": {"atoms": 24, "thickness_A": 13.4, "surface_cell": {"a": 6.64, "b": 6.68, "gamma": 90.0}}}, "values": {"surface_energy_J_per_m2": 0.31, "work_function_eV": 4.58, "tensile_surface_stress_averaged_over_directions_N_per_m": 0.7, "outer_atoms_move_out_from_slab_middle_A": {"Te": 0.01}, "moment_within_spheres_of_topmost_atoms_μB": {"Fe": 3.18}, "their_moment_within_spheres_in_the_crystal_μB": {"Fe": 3.18}}, "ground_state": {"method": "r²SCAN", "program": "dft", "energy_above_hull_meV_per_atom": 47, "magnetic_order": "antiferromagnetic"}, "notes_on_the_results": {"notes": ["The atoms of so soft a crystal can stay where the learned potential left them, with forces under the limit, so the outer atoms' moves are unsure.", "Another cut of this face gives 0.42 J/m².", "The remaining notes are on the crystal's structure and ground state.", "Another structure of this formula, one from the Materials Project in space group Pnnm, lies 23 meV per atom below the crystal.", "In its magnetic order, a distortion strains the crystal by up to 0.4% and shifts atoms by up to 0.03 Å, which is averaged out in the structure that is given."]}, "run_times": {"this_property": ["The learned potential PET-OMat, first guess at the structure, which DFT may not use (12 atoms): 11 s on 4 vCPUs (Intel Xeon).", "The learned potential PET-OMat, screening and relaxations of candidate slabs, 4 runs (at most 96 atoms): from 59 s (1 face) to 5.1 min (8 faces) on 16 vCPUs, summing to 8.8 min.", "r²SCAN relaxation in a fixed cell, 4 runs (spin-polarised, cell with vacuum): from 2.4 min (24 atoms, 36 k-points, 5 steps) to 7.7 min (36 atoms, 24 k-points, 8 steps) on 16 vCPUs, summing to 22 min.", "r²SCAN single point, 7 runs (spin-polarised): from 57 s (12 atoms, 756 k-points) to 6.1 min (36 atoms, 36 k-points, cell with vacuum) on 16 vCPUs (AMD EPYC), summing to 19 min.", "Together these used 13 vCPU-hours.", "These runs were for 4 cuts of its faces together."]}}